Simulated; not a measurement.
{"formula": "MgPtGe2", "space_group": "Cmcm", "property": "optical response and colour of a metal", "method": {"name": "r²SCAN", "program": "dft", "known_error": "In our tests on 21 metals, its reflectance near 633 nm missed the measured one by 4 percentage points in the median, but by 19 to 28 in copper, TiN and AuAl₂, and in an earlier test by 38 in VN."}, "notes": ["The spectrum is that of independent particles, without local fields or spin–orbit coupling. The free electrons' damping isn't calculated, but taken as 0.1 eV. The transitions between bands are smeared by 0.1 eV, and their lifetimes, which would smooth peaks and dips, are left out.", "A reflectance is a flat surface's at normal incidence, and the colour is that of its mirror reflection in daylight. They and ε are means over polarisations. The film is free-standing and has that mean ε, and the sunlight is AM1.5G. The sphere is far smaller than the wavelength, and a value for a range is a mean over photon energy. The dip is the lowest clear local minimum from 390 to 750 nm, and its place is only rough.", "The lowest plasmon is taken as the first energy at which ε₁ rises through zero with an ε₂ under 2, or under 5 if that zero is sharp. The strongest peak of energy loss can lie far higher. Over 8 eV ε₁ often grazes zero, so the plasmon can be many eV wide, and another zero could have counted. Its energy hasn't been tested against measurement."], "structure": {"cell": {"a": 3.941, "b": 9.326, "c": 7.608}, "sites": [["Mg", "4c", 0, 0.0777, 0.25], ["Pt", "4c", 0, 0.7909, 0.25], ["Ge", "8f", 0, 0.3632, 0.0425]], "relaxed_in": "r²SCAN", "starting_structure": "a calculated one from the Alexandria database"}, "values": {"unscreened_plasma_energy_of_free_electrons_eV": 4.63, "least_unscreened_plasma_energy_over_polarisations_eV": 4.34, "polarisation_of_plasmon_and_onset": "along c", "lowest_plasmon_eV": 17.05, "interband_onset_eV": null, "reflectance_percent": {"450 nm": 58, "550 nm": 53, "633 nm": 55, "650 nm": 56}, "permittivity_at_633_nm": {"ε1": -0.32, "ε2": 22}, "dip_in_reflectance": {"wavelength_nm": 540, "reflectance_percent": 53}, "interband_ε2": {"0.5 eV": 36, "0.75 eV": 48, "1 eV": 38, "1.25 eV": 34, "1.5 eV": 30, "2 eV": 21, "3 eV": 16, "5 eV": 9.4}, "plasmonic_quality_−ε1/ε2_at_633_nm": 0.01, "colour_CIELAB": {"L*": 79, "a*": 2, "b*": -3, "C*": 4}, "sunlight_absorbed_by_an_opaque_piece_percent": 40, "daylight_through_a_10_nm_film_percent": 21, "width_of_hyperbolic_range_eV": 0.0, "absorption_of_a_small_sphere_in_water_um2_per_um3": {"400 to 700 nm": 12, "700 to 1350 nm": 4.6}, "mean_interband_ε2_from_800_to_2500_nm": 38}, "ground_state": {"method": "r²SCAN", "program": "dft", "energy_above_hull_meV_per_atom": 87, "magnetic_order": "none"}, "notes_on_the_results": {"notes": ["The free electrons' plasma energy is 4.63 eV (4.3 along a, 4.6 along b and 4.9 along c). The plasmon is given for light polarised along c, where the crystal conducts best. That polarisation's ε₁ first rises through zero at 4.35 eV, but with an ε₂ of 12 that is too damped to count as a plasmon. The lowest zero that is sharp, or has little loss, is the plasmon at 17.05 eV.", "Up to 8 eV, the mean ε₂ of the transitions between bands has a local peak of 48 at 0.7 eV. For light polarised along c, the ε₂ of the transitions between bands is already over 1 at 0.3 eV, the lowest energy that is looked at, so no onset is given. A clear window, in which it stays under 1 just above the plasmon, is looked for only where the plasmon lies under 5 eV.", "At 633 nm, by axis, ε is 1.7 + 17i along a, 0.10 + 26i along b and −2.8 + 23i along c. Depending on the polarisation, it reflects 50% along a, 57% along b and 58% along c, a contrast of 8 points.", "The absorption of a small sphere of it in water has no strong, clear peak between 0.5 and 5 eV, but rises to 59 μm² per μm³ by 5 eV. The sphere's plasmon needs ε₁ near −3.5 and a small ε₂.", "From 1.67 eV to 2.80 eV, ε₁ is negative for one polarisation and positive for another, and that is the widest of several such stretches. But to count as hyperbolic it has to be larger in size than ε₂ in both, and no such range is 0.05 eV wide. Within that stretch it comes nearest at 2.58 eV, where ε is 5.9 + 24i along a, −6.2 + 25i along b and −2.0 + 18i along c."]}, "run_times": {"this_property": ["r²SCAN single point with independent-particle optics (8 atoms, 480 k-points, 240-point k-mesh for the optics, 109 bands, k·p interpolation between the k-points): 94 s on 4 vCPUs (AMD EPYC)."]}}